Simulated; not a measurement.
{"formula": "Sr4Bi2O", "space_group": "I4mm", "property": "lattice thermal conductivity", "of": {"temperature_K": 300}, "method": {"name": "the phonons' Boltzmann equation with three-phonon, four-phonon and isotope scattering, and wave-like tunnelling between branches, on forces from r²SCAN+rVV10", "program": "The DFT code, phono3py 4.13 and FourPhonon 1.3, with our own scripts for the force constants", "known_error": "In our tests near 300 K, some in PBEsol, crystals that were too anharmonic for this method or had imaginary modes came out at 0.3 to 4 times the measured value."}, "notes": ["The crystal is taken as perfectly ordered, and any mixing of its elements on one kind of site, as in a solid solution, would usually lower the conductivity, and greatly if their masses differ widely.", "An element's sites are numbered in the order in which the structure lists them.", "Wavevectors q are in the reciprocal axes of the conventional cell.", "The vibrations are calculated without spin–orbit coupling, which can shift them with such heavy atoms.", "The remaining notes are on the crystal's structure and ground state.", "Without spin–orbit coupling, the gap in r²SCAN+rVV10 of a compound of Pb, Bi or Po can be far wider than the real one, as it is in PbTe and Bi₂Te₃.", "With spin–orbit coupling a gap in r²SCAN+rVV10 is usually too narrow, so it needn't be nearer the real one than the gap without."], "caution": "Some of these results are doubtful; see the notes after them.", "values": {"conductivity_W_per_m_K": null}, "structure": {"cell": {"a": 4.995, "c": 17.521}, "sites": [["Sr", "2a", 0, 0, 0], ["Sr", "2a", 0, 0, 0.3353], ["Sr", "4b", 0, 0.5, 0.1631], ["Bi", "2a", 0, 0, 0.5253], ["Bi", "2a", 0, 0, 0.8028], ["O", "2a", 0, 0, 0.1549]], "relaxed_in": "r²SCAN+rVV10", "starting_structure": "a calculated one from the Materials Project"}, "ground_state": {"method": "r²SCAN+rVV10", "program": "dft", "energy_above_hull_meV_per_atom": 0, "magnetic_order": "none"}, "notes_on_the_results": {"notes": ["The conductivity isn't settled, since at 300 K the calculated widths of its phonons are on average 23.9% of their frequencies, counting none as over 100%, and we trust this perturbation theory only up to 8%. Without four-phonon scattering, whose calculated rates are unsure once they are so high, the mean width would be 14.2%. The fitted force constants give no imaginary phonon.", "The solution itself came to 0.98 W/(m K), as a mean over directions. That and the figures below may be far off, and count as no values. In our tests, crystals that were too anharmonic mostly came out at 0.4 to 0.9 times their measured conductivities, but CuI at 4 times. The force constants were fitted to the forces in 148 randomly displaced supercells, with Born charges found by perturbation theory with r²SCAN.", "By direction, the solution came to 1.18 W/(m K) in the plane of a and b, and 0.57 along c.", "The heat capacity is 1.28 MJ/(m³ K). In displacements as large as classical thermal motion's, the cubic forces are 17% of the harmonic ones. The strongest bonds set that figure, which says little of a loosely held atom. Over all the modes, most of which carry little heat, the phonons' widths are on average 23.9% of their frequencies, and would be 14.2% without four-phonon scattering. Four-phonon collisions make 25% of the scattering of those that carry the heat.", "Half of the heat is carried by phonons below 37 cm⁻¹, and nine tenths below 306, in a spectrum that reaches 383 and whose widest gap runs from 253 to 287. Half is carried by free paths of over 9.5 nm, in modes that hold 1.1% of the heat capacity. Half is carried by phonons that are faster than 1.9 km/s, and half by those that live longer than 6.3 ps. These medians follow whichever modes still carry the heat, so more scattering can raise them. Those figures are of the mean over directions. In the worst one, half of the heat is carried by modes that hold 0.05% of the heat capacity, and the carriers' velocities have a median component that way of 1.4 km/s, and their lifetimes a median of 47 ps. In the best, those are 1.2%, 1.5 km/s and 4.9 ps.", "By frequency, in steps of 50 cm⁻¹ from zero, the shares of the heat are 56, 18, 9, 5, 1, 1 and 7%, with 4% above 350. By branch, counted from the lowest at each wavevector, the first 6 carry 9, 39, 14, 4, 4 and 0%, and the other 15 together 30%.", "These are the 8 modes with the largest shares of the heat on this mesh of 1,350 wavevectors, each with its number of equivalent wavevectors, its frequency, speed and lifetime, and their joint share: branch 3 at q = (1/15, 0, 0), ×4, 17 cm⁻¹, 3.7 km/s, 48 ps, 6.8%; branch 2 at q = (1/15, 0, 1/3), ×8, 16 cm⁻¹, 2.1 km/s, 47 ps, 4.9%; branch 2 at q = (1/15, 1/15, 1/3), ×8, 19 cm⁻¹, 2.1 km/s, 46 ps, 4.1%; branch 2 at q = (1/15, 0, 0), ×4, 11 cm⁻¹, 2.4 km/s, 53 ps, 3.1%; branch 2 at q = (0, 0, 1/3), ×2, 12 cm⁻¹, 1.9 km/s, 100 ps, 2.9%; branch 1 at q = (0, 0, 1/3), ×2, 12 cm⁻¹, 1.9 km/s, 100 ps, 2.9%; branch 2 at q = (2/15, 1/15, 1/3), ×16, 26 cm⁻¹, 2.1 km/s, 18 ps, 2.5%; branch 1 at q = (1/15, 0, 0), ×4, 9 cm⁻¹, 2.1 km/s, 50 ps, 2.2%. The modes nearest Γ also stand for the longer waves that the mesh misses, so their shares, and those of the lowest frequencies, depend on the mesh. The four-phonon rates are sampled at random, so the lifetime and share of a mode that is scattered mostly that way can be far off.", "It would be 56% higher without four-phonon scattering, the same with one isotope of each element, and 3% lower by relaxation times, which treat every collision as resisting the flow. The rise without four-phonon scattering is more than those collisions' share suggests, partly since it rests on modes with little other scattering, which are sampled coarsely. Tunnelling between modes gives 16% of it, or 0.16 W/(m K), which is left out of the shares of the heat above. Our own correction for the longest sound waves, which phono3py's mesh samples poorly, gives 10% of the conductivity. In grains of 100 nm, whose walls scatter every phonon, it is 0.78 W/(m K), or 80% as much. Of the heat in those grains, tunnelling aside, half is carried below 58 cm⁻¹ and nine tenths below 323, and the lowest three branches carry 50%. With the bulk crystal's tunnelling, the conductivity within such a grain is 0.97 W/(m K) along a, 0.97 along b and 0.39 along c. Tunnelling isn't calculated again for the mean values without four-phonon scattering, with one isotope of each element and in grains, but is held at 0.16 W/(m K).", "By the fitted force constants, the lowest optical mode at Γ is 55 cm⁻¹, moving the atoms mostly perpendicular to c, with 82% of its kinetic energy on Bi (42% on Bi2 and 40% on Bi1) and 18% on Sr (10% on Sr2); and the lowest mode of the waves that double the cell, at the zone-boundary point q = (0, 0, 1), is 27 cm⁻¹, moving the atoms mostly perpendicular to c, with 59% of its kinetic energy on Bi (31% on Bi1 and 28% on Bi2) and 39% on Sr (24% on Sr3). Under 40 cm⁻¹ the fit can be off by tens of cm⁻¹, and can hide a weak instability.", "At 300 K its phonons are strongly damped. Heat then also shifts their frequencies, which is left out, and can change the value by a third or more.", "A separate calculation of its harmonic spectrum, by frozen waves, found no imaginary mode at its own wavevectors."]}, "run_times": {"this_property": ["Drawing of randomly displaced supercells: 2 s on 4 vCPUs (Intel Xeon).", "r²SCAN+rVV10 single point, 120 runs: from 8 s (28 atoms, 2×2×2 k-mesh) to 23 s (35 atoms, 8 k-points) on 16 vCPUs (AMD EPYC), summing to 27 min.", "r²SCAN+rVV10 single point, 32 runs (21 atoms, 12 k-points): 17 to 27 s each on 4 vCPUs (AMD EPYC), summing to 12 min.", "r²SCAN DFPT permittivity and Born charges with their ground state (7 atoms, 100 k-points, further k-points of its own for the field's response): 29 s on 16 vCPUs (AMD EPYC).", "phono3py and FourPhonon, phonon Boltzmann transport with three-phonon scattering and randomly sampled four-phonon processes, after a fit of force constants to given forces (7 atoms, 1,350 three-phonon q-points): 2.9 min on 16 vCPUs (Intel Xeon).", "Together these used 8.8 vCPU-hours."]}}